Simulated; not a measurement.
{"formula": "Ba2IrCu", "space_group": "R3m", "property": "relaxed structure and formation energy", "method": {"name": "r²SCAN+rVV10", "program": "our DFT code", "known_error": "On layered crystals in our tests, it missed measured formation enthalpies by 0.08 eV per atom and volumes by 1.9% on average. Its competing phases and elements may have used one too. Put on one zero, their energies agreed within 0.13 meV per atom in nine of ten, but about one magnetic run in fifty ended in another state."}, "notes": ["A learned potential took the relaxation's first steps, and DFT finished it. No distortion of lower symmetry was looked for, except any that an order of spins or orbitals brings, so the crystal may be unstable against one.", "The values with spin–orbit coupling rest on a further run, with no atom moved. All the others leave it out. In our tests on six compounds, our DFT code and VASP differed by 0.01 eV per atom on average in the coupling's effect on the formation energy.", "The hull is built from a list of measured and predicted phases of these elements, in the same method. Most of those were relaxed by a learned potential and then loosely by DFT, which in a few left the potential's cell as it was.", "In our tests the cohesive energies of 22 transition metals missed by 0.4 eV per atom on average, and a compound carries its elements' errors in proportion.", "The states at the Fermi level are averaged over about 0.1 eV.", "A label such as Ba1 counts that element's sites, in the structure's order.", "The formation energy is relative to bcc Ba, fcc Ir and fcc Cu.", "Our list of phases has no other structure of this formula, so none was compared."], "structure": {"cell": {"a": 4.36, "c": 25.035}, "sites": [["Ba", "3a", 0, 0, 0], ["Ba", "3a", 0, 0, 0.1615], ["Ir", "3a", 0, 0, 0.4141], ["Cu", "3a", 0, 0, 0.7475]], "relaxed_in": "r²SCAN+rVV10", "before_relaxation": {"source": "a calculated one from the Open Quantum Materials Database", "space_group": "R3m", "cell": {"a": 4.433, "c": 25.028}, "sites": [["Ba", "3a", 0, 0, 0], ["Ba", "3a", 0, 0, 0.1617], ["Ir", "3a", 0, 0, 0.4142], ["Cu", "3a", 0, 0, 0.7475]]}}, "values": {"formation_energy_eV_per_atom": -0.147, "energy_above_hull_meV_per_atom": 26, "cohesive_energy_eV_per_atom": 4.19, "band_gap_eV": 0.0, "states_at_fermi_level_per_eV_per_atom": 0.35, "unenhanced_sommerfeld_coefficient_mJ_per_K2_per_mol_of_atoms": 0.82, "density_g_per_cm3": 6.41, "volume_Å3_per_atom": 34.35, "magnetic_order": "none", "formation_energy_with_spin_orbit_eV_per_atom": -0.132, "band_gap_with_spin_orbit_eV": 0.0, "states_at_fermi_level_with_spin_orbit_per_eV_per_atom": 0.41, "dimensions_of_bonding": 2, "is_polar": true, "nearest_neighbours_Å": {"Ir–Cu": 2.52, "Ba–Cu": 3.23, "Ba–Ir": 3.23}, "neighbours": {"Ba1": "3 Ir at 3.23 Å and 3 Cu at 3.23 Å", "Ba2": "3 Cu at 3.23 Å and 3 Ir at 3.23 Å", "Ir": "3 Cu at 2.52 Å and 6 Ba at 3.23 Å", "Cu": "3 Ir at 2.52 Å and 6 Ba at 3.23 Å"}, "lowest_mixture_of_other_formulas": [{"formula": "Ba8Ir7", "space_group": "P-6m2", "share_of_atoms": 0.441, "formation_energy_eV_per_atom": -0.282, "structure_is_from": "our own calculations"}, {"formula": "Ba6Ir", "space_group": "Pnma", "share_of_atoms": 0.309, "formation_energy_eV_per_atom": -0.159, "structure_is_from": "Alexandria"}, {"formula": "Cu", "share_of_atoms": 0.25}], "energy_above_that_mixture_meV_per_atom": 26}, "notes_on_the_results": {"notes": ["The strongest bonds, judged by their lengths, form layers, and the shortest contact between those is Ba–Ba at 4.98 Å.", "The relaxed crystal is itself among the listed phases, one from OQMD.", "No lower state came from starting with parallel spins."]}, "run_times": {"relaxation_and_ground_state": ["The learned potential PET-MAD, first guess at the structure, which DFT may not use (4 atoms): 20 s on 4 vCPUs (AMD EPYC).", "Our DFT code, r²SCAN+rVV10 single point, 4 runs (4 atoms): from 5 s (256 k-points, light settings) to 20 s (256 k-points, spin-polarised, light settings) on 4 vCPUs, summing to 50 s.", "Our DFT code, r²SCAN+rVV10 relaxation (4 atoms, 338 k-points, 5 steps): 7 s on 16 vCPUs (AMD EPYC).", "Our DFT code, r²SCAN+rVV10 relaxation (4 atoms, 1,728 k-points, 4 steps): 4 s on one H100 GPU.", "Our DFT code, r²SCAN+rVV10 single point with band energies (4 atoms, 392 k-points, bands at 180 k-points): 28 s on 4 vCPUs (Intel Xeon Platinum 8488C).", "Our DFT code, r²SCAN+rVV10 single point with density of states (4 atoms, 1,323 k-points): 25 s on 4 vCPUs (Intel Xeon 6975P-C).", "Our DFT code, r²SCAN+rVV10+SOC single point with density of states (4 atoms, 1,323 k-points): 4 s on one H100 GPU.", "Together these used 10 vCPU-minutes and 8 s of an H100."]}}